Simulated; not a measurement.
{"material": "amorphous Ge₅₁Ta₄₉ oxide", "family": "optical oxide films and glasses", "design": {"base": "Ge", "second": "Ta", "second_percent": 49, "third": null, "third_percent": 0, "fourth": null, "fourth_percent": 0}, "nominal_atomic_percent": {"Ge": 15.72, "O": 69.18, "Ta": 15.1}, "method": "One cell of this glass, which learned potentials quenched from the melt and DFT then relaxed. One cell's values scatter about the glass's. Springs kept the hot anions from pairing. So fast a quench leaves more disorder than a real glass has, and the composition may really crystallise or unmix. VASP then calculated the cells in r²SCAN+rVV10 at one k-point, without spin. A cell counts as relaxed if no force is over 0.15 eV/Å. A learned potential proposes how the ions follow a strain or a field, and directions in which it slides are pinned. That can leave one cell's modulus a fifth too high. The moduli are Voigt's averages, an upper bound. Neighbours are counted within 1.32 times the cation's usual distance to its three nearest anions, and their means are over the cations. The mean bond length averages each kind of bond's median. The formation energy is from the elements' crystals and molecules, whose runs had their own cutoff and k-meshes, with no correction. The electrons' responses are plain r²SCAN's. The spectrum is of independent electrons on a finer mesh, with the empty bands raised by HSE06's shift. Tauc's line is fitted where α is 30,000 to 200,000 per cm, and no gap is given where it ends well below the cells' lowest transitions. The index is at 633 nm, from ε∞ in a finite field, with that spectrum's dispersion.", "check_against_measurements": {"summary": "Against measurements on dense films and bulk glasses of oxides and oxynitrides, this method's mean error, and its root-mean-square error in a change, were: density 1% low and 5% (45 cases); Young's modulus 18% low and 21% (29 cases); index 1% high and 3% (34 cases); dielectric constant κ 3% low and 37% (76 cases); Tauc gap 13% low and 23% (31 cases, and 1 with no value). Over amorphous materials of all sorts, they were 1% high and 2% for 50 bond lengths, and 1% high and 13% for 53 coordination numbers. No formation energy or thermal conductivity was compared.", "properties": {"density": {"bar": "met", "least_change_taken_as_resolved": "12%"}, "Young's modulus": {"bar": "missed, with an error in a change of 21% (23% among films), against a bar of 11% and 64% for predicting no change", "least_change_taken_as_resolved": "26%"}, "refractive index": {"bar": "missed, with an error in a change of 4.1% among films, against a bar of 3.5% and 19% for predicting no change", "least_change_taken_as_resolved": "7%"}, "dielectric constant κ": {"bar": "missed, with an error in a change of 37% (45% among films), against a bar of 15% and 90% for predicting no change", "least_change_taken_as_resolved": "57%"}, "Tauc gap": {"bar": "missed, with an error in a change of 23%, against a bar of 9% and 39% for predicting no change", "least_change_taken_as_resolved": "26%"}, "mean bond length": {"bar": "missed, with an error in a change of 2.7% among films, against a bar of 2% and 22% for predicting no change", "least_change_taken_as_resolved": "4%"}, "mean coordination number": {"bar": "missed, with an error in a change of 13% (15% among films), against a bar of 10% and 69% for predicting no change", "least_change_taken_as_resolved": "17%"}}}, "atoms_in_the_cell": {"Ge": 16, "O": 72, "Ta": 16}, "density_g_per_cm3": 5.599, "mean_coordination": 4.75, "mean_bond_length_angstrom": 1.86, "formation_energy_ev_per_atom": -2.422, "static_dielectric_constant": 10.779, "refractive_index": 1.868, "tauc_gap_ev": 5.05, "electronic_dielectric_constant": 3.377, "hse06_gap_between_levels_at_gamma_ev": 4.843, "failures": ["It gave no elastic constants. They came out unstable, which this method's noise can cause."], "structure_from_the_learned_potential": {"cubic_cell_side_angstrom": 11.63, "positions_angstrom": {"Ge": [[5.901, 5.791, 5.036], [9.526, 8.438, 9.925], [7.775, 6.801, 0.421], [2.135, 10.417, 4.617], [6.356, 0.68, 11.233], [4.593, 10.962, 9.236], [7.798, 4.872, 2.772], [8.615, 2.286, 1.217], [9.596, 7.086, 7.141], [6.864, 9.539, 1.376], [9.322, 9.227, 3.178], [6.455, 8.933, 4.445], [5.025, 5.413, 11.435], [1.238, 7.433, 8.28], [1.53, 4.561, 9.425], [5.66, 4.301, 8.86]], "O": [[8.197, 8.079, 6.956], [4.084, 1.882, 5.715], [5.621, 1.63, 0.97], [2.167, 3.808, 5.168], [2.083, 2.093, 7.367], [4.912, 3.987, 10.403], [2.201, 11.556, 9.483], [9.14, 7.142, 11.015], [3.806, 10.832, 4.841], [5.757, 8.436, 7.803], [0.666, 7.265, 6.677], [2.116, 4.23, 11.038], [9.451, 1.749, 8.834], [8.615, 9.451, 1.579], [8.035, 0.933, 0.338], [10.744, 0.777, 5.431], [6.965, 1.398, 9.7], [1.232, 11.367, 3.416], [10.844, 9.334, 5.852], [0.177, 2.41, 3.522], [8.826, 10.883, 7.206], [8.111, 8.453, 4.18], [8.066, 9.203, 9.415], [7.53, 3.572, 1.62], [0.056, 11.326, 8.176], [9.437, 5.404, 7.578], [6.209, 10.849, 8.583], [3.442, 11.521, 2.033], [2.985, 7.338, 7.982], [2.606, 4.502, 8.058], [1.955, 1.85, 0.798], [8.485, 6.241, 1.909], [1.373, 4.376, 2.262], [4.1, 9.361, 9.666], [8.633, 2.821, 6.522], [9.217, 1.773, 2.783], [6.196, 5.231, 3.384], [9.894, 2.915, 0.112], [6.258, 10.627, 0.194], [8.977, 4.422, 3.943], [1.391, 11.009, 6.11], [6.779, 5.527, 11.392], [5.527, 7.518, 4.912], [11.479, 0.671, 10.607], [6.534, 1.123, 6.793], [10.433, 7.856, 8.512], [9.711, 10.83, 3.718], [3.913, 11.453, 7.552], [5.807, 0.864, 3.958], [0.842, 6.161, 9.423], [10.055, 6.736, 5.481], [10.594, 9.662, 10.555], [0.193, 3.388, 9.367], [10.999, 4.093, 5.552], [1.68, 8.764, 4.465], [7.322, 3.788, 8.644], [1.188, 8.97, 9.143], [5.989, 9.719, 2.913], [5.502, 5.959, 8.461], [1.456, 10.424, 0.189], [0.64, 6.058, 4.062], [4.933, 3.127, 7.798], [3.647, 2.705, 2.624], [7.344, 5.346, 5.887], [4.673, 0.521, 10.479], [11.313, 0.395, 1.675], [6.509, 7.973, 0.688], [6.368, 10.164, 5.749], [4.531, 4.916, 5.737], [4.296, 6.816, 10.705], [4.106, 4.915, 1.192], [10.771, 8.297, 3.262]], "Ta": [[0.095, 7.666, 4.823], [4.678, 1.206, 2.468], [4.524, 7.598, 8.948], [0.662, 4.125, 4.216], [0.613, 10.48, 10.093], [10.633, 2.21, 10.169], [10.587, 10.965, 6.593], [7.289, 9.585, 7.692], [2.616, 3.698, 1.168], [1.552, 0.16, 1.467], [10.688, 0.844, 3.433], [2.029, 0.328, 7.655], [7.653, 2.034, 8.087], [3.49, 3.552, 6.604], [9.106, 4.493, 5.897], [5.179, 0.36, 5.699]]}}, "structure_relaxed_by_dft": {"cubic_cell_side_angstrom": 11.56, "positions_angstrom": {"Ge": [[5.847, 5.828, 4.969], [9.414, 8.429, 9.784], [7.909, 6.746, 0.556], [2.125, 10.483, 4.304], [6.315, 0.467, 11.106], [4.257, 10.922, 9.132], [7.734, 4.738, 2.759], [8.475, 2.142, 1.305], [9.43, 7.118, 6.992], [6.915, 9.613, 1.387], [9.203, 9.44, 3.374], [6.25, 8.991, 4.331], [5.151, 5.285, 11.447], [1.275, 7.277, 8.172], [1.567, 4.538, 9.494], [5.746, 4.165, 8.845]], "O": [[8.168, 8.259, 6.7], [4.039, 2.006, 5.653], [5.632, 0.894, 1.187], [2.114, 3.919, 5.109], [1.993, 2.178, 7.228], [5.128, 3.824, 10.448], [2.314, 11.333, 9.243], [9.205, 7.299, 11.086], [3.787, 11.06, 4.354], [5.734, 8.263, 7.727], [0.826, 7.16, 6.521], [2.327, 4.214, 11.024], [9.561, 1.68, 8.992], [8.586, 9.992, 1.822], [7.985, 0.924, 0.208], [10.933, 0.982, 5.486], [6.97, 1.125, 9.548], [1.029, 11.462, 3.302], [10.884, 9.289, 5.993], [11.496, 2.607, 3.377], [8.656, 11.103, 7.229], [7.894, 8.479, 4.027], [7.91, 9.112, 9.274], [7.349, 3.425, 1.646], [0.029, 11.324, 8.017], [9.267, 5.447, 7.49], [5.902, 10.754, 8.413], [3.053, 11.193, 1.867], [3.032, 7.136, 8.016], [2.528, 4.509, 8.045], [1.791, 1.844, 0.77], [8.675, 5.968, 1.911], [1.59, 4.319, 2.309], [4.043, 9.23, 9.58], [8.762, 2.688, 6.514], [8.978, 1.554, 2.884], [6.179, 5.326, 3.305], [9.882, 2.804, 0.369], [6.47, 10.274, 11.419], [8.846, 4.196, 3.961], [1.536, 10.982, 5.882], [6.888, 5.562, 11.35], [5.382, 7.546, 4.8], [0.125, 0.634, 10.693], [6.523, 1.222, 6.754], [10.296, 7.765, 8.408], [9.592, 10.883, 4.352], [3.798, 11.46, 7.323], [5.827, 0.896, 4.038], [0.805, 6.115, 9.402], [10.014, 6.816, 5.37], [10.42, 9.762, 10.282], [0.222, 3.387, 9.55], [10.937, 4.233, 5.53], [1.714, 8.808, 4.261], [7.376, 3.57, 8.578], [1.138, 8.846, 8.946], [5.817, 9.905, 2.81], [5.598, 5.851, 8.526], [1.331, 10.154, 0.061], [0.553, 6.153, 3.864], [4.823, 3.145, 7.791], [3.679, 2.288, 2.52], [7.272, 5.329, 5.835], [4.609, 0.476, 10.43], [10.975, 0.299, 1.693], [6.743, 7.896, 1.15], [6.181, 10.152, 5.693], [4.481, 4.994, 5.707], [4.379, 6.706, 10.763], [4.299, 4.698, 1.284], [10.678, 8.555, 3.315]], "Ta": [[0.123, 7.74, 4.78], [4.526, 0.642, 2.616], [4.552, 7.469, 8.985], [0.633, 4.263, 4.135], [0.604, 10.356, 9.886], [10.675, 2.15, 10.363], [10.352, 10.994, 6.394], [7.086, 9.567, 7.607], [2.773, 3.524, 1.223], [1.281, 0.11, 1.235], [10.648, 0.95, 3.498], [1.879, 0.401, 7.426], [7.819, 1.822, 8.069], [3.435, 3.623, 6.567], [9.03, 4.397, 5.882], [5.154, 0.497, 5.754]]}}, "run_times": ["melt and quench on the learned potential PET-MAD-S 1.6 (with VASP's single points, to correct its pressure), 6 runs (97 to 104 atoms): 8,005 to 14,475 s each on 4 vCPUs (AMD EPYC, Intel Xeon).", "r²SCAN+rVV10 relaxation in VASP, 6 runs (97 to 104 atoms): 1,177 to 3,956 s each on 16 vCPUs (AMD EPYC, Intel Xeon).", "r²SCAN response to a field in VASP, 4 runs (97 to 104 atoms): 1,537 to 3,953 s each on 16 vCPUs (AMD EPYC, Intel Xeon).", "r²SCAN response to a field in VASP (again, by damped steps, as the Born charges had missed their sum rule) (104 atoms): 3,497 s on 16 vCPUs (AMD EPYC).", "r²SCAN+rVV10 force constants in VASP, 4 runs (97 to 104 atoms): 875 to 1,981 s each on 16 vCPUs (AMD EPYC).", "r²SCAN+rVV10 elastic constants in VASP, 5 runs (97 to 104 atoms): 1,348 to 2,736 s each on 16 vCPUs (AMD EPYC, Intel Xeon).", "HSE06 levels in VASP, 4 runs (97 to 104 atoms): 273 to 478 s each on 16 vCPUs (AMD EPYC, Intel Xeon).", "r²SCAN optical spectrum in VASP, 4 runs (97 to 104 atoms): 493 to 1,170 s each on 16 vCPUs (AMD EPYC).", "r²SCAN+rVV10 elastic constants in VASP, with no result: 1,988 s on 16 vCPUs (AMD EPYC)."]}